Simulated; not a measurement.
{"material": "amorphous SiO₂/largely crystalline HfO₂ with an oxide layer of 50% Be and 50% Ho, at 10.9×10¹⁴ cations/cm²", "family": "thinner and thicker dipole layers between amorphous silica and largely crystalline hafnia", "design": {"dopant": "Ho", "codopant": "Be", "share": 50, "cations": 12}, "added_cations_1e14_per_cm2": {"Be": 5.44, "Ho": 5.44}, "method": "Learned potentials made this structure. NEP89 quenched the two films, and PET-MAD relaxed them, and then, with every mass set to 25 u, melted the middle of the stack at 5000 K, held it at 3200 K for 4.5 ps, cooled it to 1400 K in 9 ps and then to 100 K, and relaxed it. r²SCAN in our DFT code at 500 eV (PAW, Γ point, dipole correction) then relaxed it for up to 12 steps, towards 0.12 eV/Å. Atoms tagged 0 stayed where the potentials put them, and those tagged 2 moved as one body. The undoped stacks' and crystalline oxides' values were calculated beforehand in our DFT code, with the same PAW files. A threshold shift is the vacuum step of a blank, which is the same stack with a layer of HfO₂, less this stack's. The learned potential is poor for open 4f shells, so it melted Y in place of Ho, and only the DFT relaxation tells the two apart. There Ho is trivalent, with its 4f electrons held in the core, so their levels are left out of the gap. The blank's layer has as many cations as this one. What HSE06 adds to the blank is taken from a blank with eight. No cell was tested for whether bonds still join the silica to the hafnia.", "check_against_measurements": "At this dose the method failed its check. With La, Al and Y, mean shifts from the blank were 0.37 V off, where predicting no shift gives 0.29, though the three came out in the measured order. From the stack with no layer, which wasn't the check's zero, they were 0.20 V off. The measured values were interpolated or scaled from other doses, and the other elements and quantities are unchecked at this one. No measured shift was compared for Be. No measured shift was compared for Ho.", "limits": "There is no silicon channel, gate metal or fixed charge, and the layer was put at the interface by hand. The potentials have no explicit long-range electrostatics. PET-MAD's energies favour large dipoles more than r²SCAN's do, so it probably exaggerates differences between layers. The slab's free faces can set its gap. The melt's height is fixed by an assumed volume for each oxide, which the added thickness mostly repeats.", "note": "This is one small glass. Its step scatters from glass to glass by 0.6 to 1.2 V, depending on the layer, so only the mean of many is a prediction. A state's shares are as our DFT code divides it among the atoms, and another division would give other shares.", "caution": "Some of these results are doubtful; see the notes after them.", "zero_of_the_shifts": "The blank only adds HfO₂ to HfO₂, which should shift nothing, yet its vacuum step lies 0.41 ± 0.05 V from that of the stack with no layer, for an unknown cause. So the zero of these shifts is unsure by about that much, and those from the blank were mostly more negative than the measured ones. This layer's mean shift is negative from the blank and positive from the stack with no layer, so the calculation doesn't show which way it moves a threshold.", "threshold_shift_of_all_cells_V": {"mean": -0.375, "standard_error": 0.075, "cells": 128, "mean_from_the_stack_with_no_layer": 0.035}, "r2SCAN": {"vacuum_step_hafnia_less_silica_eV": -3.229, "slab_gap_eV": 2.883, "highest_filled_state_shares": {"O": 0.94, "Si": 0.03, "Hf": 0.0, "Ho": 0.01, "Be": 0.02}, "lowest_empty_state_shares": {"O": 0.39, "Si": 0.0, "Hf": 0.57, "Ho": 0.03, "Be": 0.0}, "threshold_shift_V": 1.39, "largest_force_left_eV_per_angstrom": 0.083, "dopants": {"Be": {"effective_coordination_number": 3.37, "oxygen_bond_angstrom": 1.599, "share_of_its_oxygens_on_Si": 0.63, "share_of_its_oxygens_on_Hf": 0.37}, "Ho": {"effective_coordination_number": 5.13, "oxygen_bond_angstrom": 2.267, "share_of_its_oxygens_on_Si": 0.33, "share_of_its_oxygens_on_Hf": 0.7}}, "Si_O_Si_bridges": 38, "oxygens_on_one_Si": 20, "O_O_bonds": 0}, "structure_from_the_learned_potentials": {"cell_angstrom": [10.5, 10.5, 29.0], "elements": "O O O O O Si Si O O O O O O O Si O O Si O O O Si Si Si Si O O Si O O O Si O Si O O O O O O O Si O O O Si O Si O O Si Si O O Si O Si O O Si Si O O O Si O Si O O Si O Si O O O O Hf Hf O Hf Hf O O O O O O O O Hf O O Hf Hf O Hf O Hf Hf O O O Hf O Hf Hf O Hf O Hf O O O O Hf O Hf Hf O Hf O Hf O Hf O O O O O O O O O O O O O O O Hf Hf Hf O O O O O O Ho Be Ho O Be O O Be Ho O Be O O Be Ho Ho Be O O O O O Ho", "tags": "000100001100000111100001011101001111100100100110101111101101001110011110211212212211111222212122211111211222112122121222111211122212112221212112111111111111111111111111111", "positions_angstrom": [[8.595, 2.858, 5.051], [7.49, 2.323, 7.361], [4.572, 2.184, 7.646], [4.851, 6.463, 11.661], [8.938, 7.068, 8.303], [7.246, 3.088, 5.952], [4.482, 1.883, 6.056], [7.182, 4.684, 6.235], [8.933, 3.706, 9.253], [3.228, 1.986, 10.172], [0.291, 10.341, 7.716], [3.583, 8.041, 5.599], [9.866, 8.601, 6.009], [5.073, 6.066, 6.163], [10.054, 2.414, 5.653], [9.794, 9.459, 15.025], [2.156, 5.891, 11.895], [4.545, 1.776, 9.251], [5.85, 2.464, 9.983], [5.875, 2.416, 5.372], [7.478, 7.368, 6.201], [3.532, 6.531, 6.203], [8.811, 2.454, 8.283], [5.512, 7.814, 11.059], [6.568, 6.095, 6.738], [10.226, 4.615, 11.438], [8.583, 3.811, 14.085], [4.373, 1.868, 13.582], [2.935, 6.519, 7.724], [3.441, 4.999, 9.746], [10.207, 0.818, 5.315], [3.209, 9.513, 6.187], [4.0, 0.346, 13.145], [10.062, 8.851, 11.552], [9.657, 2.287, 15.9], [4.915, 2.098, 15.145], [9.005, 1.143, 9.213], [2.65, 5.409, 5.39], [6.499, 6.269, 8.359], [4.813, 0.164, 9.264], [4.184, 0.282, 5.811], [2.167, 3.931, 5.93], [0.999, 5.805, 9.464], [8.343, 9.506, 7.828], [10.048, 2.59, 7.263], [7.682, 6.746, 9.357], [5.844, 8.948, 12.234], [9.527, 10.202, 8.725], [8.091, 5.706, 10.502], [0.786, 3.398, 5.227], [2.446, 3.491, 14.901], [8.941, 2.24, 14.412], [9.926, 9.357, 10.027], [4.478, 8.192, 9.866], [0.721, 5.894, 11.065], [2.064, 4.099, 7.565], [3.696, 9.486, 9.301], [10.033, 1.29, 13.658], [1.741, 9.798, 5.591], [8.769, 4.276, 10.748], [8.673, 8.107, 7.033], [3.147, 9.31, 7.789], [10.45, 7.275, 11.515], [9.351, 5.332, 16.04], [8.18, 5.199, 14.861], [3.262, 2.797, 5.526], [2.335, 5.307, 8.636], [6.999, 7.886, 10.301], [7.04, 0.75, 11.701], [6.536, 2.222, 11.437], [6.604, 5.21, 15.32], [0.245, 10.005, 6.125], [3.96, 2.763, 23.882], [5.303, 0.727, 18.044], [9.057, 3.884, 18.558], [1.518, 2.762, 23.943], [4.158, 1.165, 19.64], [2.667, 4.512, 23.517], [9.168, 8.011, 21.928], [6.929, 0.003, 19.072], [0.079, 6.261, 22.418], [9.208, 9.767, 23.878], [2.5, 1.884, 18.837], [5.148, 6.538, 20.217], [3.759, 4.476, 15.003], [5.309, 9.938, 20.298], [5.695, 9.737, 14.963], [9.208, 2.766, 23.881], [6.766, 2.764, 23.936], [2.666, 1.012, 23.516], [6.447, 1.014, 22.117], [8.096, 6.162, 19.691], [7.913, 4.513, 23.51], [0.147, 4.439, 19.559], [1.518, 9.76, 23.941], [0.081, 2.763, 22.412], [9.17, 1.02, 21.925], [8.74, 2.098, 17.662], [0.982, 0.755, 19.661], [10.472, 9.599, 20.253], [6.919, 2.736, 16.868], [8.718, 9.318, 12.415], [2.667, 8.01, 23.518], [5.151, 2.897, 20.239], [3.904, 8.316, 19.793], [5.329, 6.264, 22.408], [6.443, 4.514, 22.119], [7.914, 8.013, 23.51], [0.198, 6.28, 20.324], [6.338, 0.801, 15.931], [3.92, 1.014, 21.931], [10.198, 7.703, 17.803], [6.767, 6.264, 23.934], [3.96, 9.766, 23.888], [9.513, 7.838, 19.73], [3.918, 8.018, 21.931], [1.797, 7.64, 17.172], [7.916, 1.014, 23.508], [1.195, 1.013, 22.127], [0.082, 9.761, 22.412], [1.702, 4.351, 18.431], [6.663, 7.0, 18.581], [7.72, 8.699, 19.372], [5.329, 2.763, 22.409], [8.448, 6.681, 14.223], [3.973, 3.567, 17.666], [7.736, 1.755, 19.481], [1.193, 4.514, 22.131], [1.52, 6.261, 23.949], [3.963, 6.264, 23.885], [1.92, 9.5, 16.801], [6.768, 9.764, 23.936], [7.584, 1.375, 14.541], [2.737, 10.05, 19.816], [9.165, 4.52, 21.926], [3.916, 4.518, 21.928], [9.208, 6.263, 23.89], [0.767, 6.899, 15.477], [1.195, 8.008, 22.129], [9.246, 7.69, 15.794], [5.329, 9.765, 22.413], [5.386, 3.929, 16.317], [7.801, 0.21, 17.262], [6.445, 8.015, 22.119], [3.368, 6.846, 16.254], [7.798, 3.277, 11.571], [10.447, 0.944, 17.997], [5.948, 5.094, 18.16], [5.282, 7.772, 15.748], [4.818, 9.392, 13.467], [7.201, 4.028, 19.813], [5.097, 8.268, 18.133], [7.222, 9.806, 12.028], [2.476, 9.747, 10.311], [5.391, 2.617, 12.592], [3.615, 5.766, 11.019], [0.718, 0.555, 15.894], [2.817, 2.517, 13.6], [0.278, 5.386, 15.44], [2.062, 2.529, 16.168], [2.633, 7.05, 18.989], [2.481, 3.041, 17.669], [2.721, 6.453, 14.04], [3.815, 4.91, 19.351], [9.782, 10.155, 13.466], [4.041, 8.088, 13.967], [0.587, 9.745, 12.47], [1.232, 4.52, 14.622], [7.416, 7.53, 16.774], [0.314, 2.612, 20.327], [2.196, 0.783, 11.611]]}, "structure_after_r2SCAN": {"cell_angstrom": [10.5, 10.5, 29.0], "elements": "O O O O O Si Si O O O O O O O Si O O Si O O O Si Si Si Si O O Si O O O Si O Si O O O O O O O Si O O O Si O Si O O Si Si O O Si O Si O O Si Si O O O Si O Si O O Si O Si O O O O Hf Hf O Hf Hf O O O O O O O O Hf O O Hf Hf O Hf O Hf Hf O O O Hf O Hf Hf O Hf O Hf O O O O Hf O Hf Hf O Hf O Hf O Hf O O O O O O O O O O O O O O O Hf Hf Hf O O O O O O Ho Be Ho O Be O O Be Ho O Be O O Be Ho Ho Be O O O O O Ho", "tags": "000100001100000111100001011101001111100100100110101111101101001110011110211212212211111222212122211111211222112122121222111211122212112221212112111111111111111111111111111", "positions_angstrom": [[8.595, 2.858, 5.051], [7.49, 2.323, 7.361], [4.572, 2.184, 7.646], [4.775, 6.55, 11.736], [8.938, 7.068, 8.303], [7.246, 3.088, 5.952], [4.482, 1.883, 6.056], [7.182, 4.684, 6.235], [8.982, 3.742, 9.202], [3.344, 2.001, 10.163], [0.291, 10.341, 7.716], [3.583, 8.041, 5.599], [9.866, 8.601, 6.009], [5.073, 6.066, 6.163], [10.054, 2.414, 5.653], [10.021, 9.768, 14.845], [2.188, 5.975, 11.803], [4.634, 1.764, 9.216], [5.968, 2.468, 9.874], [5.875, 2.416, 5.372], [7.478, 7.368, 6.201], [3.532, 6.531, 6.203], [8.811, 2.454, 8.283], [5.541, 7.834, 11.038], [6.568, 6.095, 6.738], [10.276, 4.658, 11.399], [8.756, 4.072, 13.835], [4.5, 1.99, 13.407], [2.935, 6.519, 7.724], [3.447, 4.987, 9.739], [10.207, 0.818, 5.315], [3.209, 9.513, 6.187], [4.121, 0.468, 12.997], [10.125, 8.888, 11.512], [9.938, 2.526, 15.535], [5.09, 2.233, 14.952], [9.007, 1.145, 9.224], [2.65, 5.409, 5.39], [6.499, 6.269, 8.359], [4.891, 0.148, 9.231], [4.184, 0.282, 5.811], [2.167, 3.931, 5.93], [1.0, 5.848, 9.428], [8.343, 9.506, 7.828], [10.048, 2.59, 7.263], [7.694, 6.725, 9.343], [5.923, 8.987, 12.167], [9.527, 10.202, 8.725], [8.083, 5.681, 10.499], [0.786, 3.398, 5.227], [2.63, 3.678, 14.651], [9.155, 2.487, 14.072], [9.964, 9.328, 9.983], [4.535, 8.169, 9.817], [0.739, 5.947, 11.022], [2.064, 4.099, 7.565], [3.762, 9.481, 9.268], [10.217, 1.512, 13.298], [1.741, 9.798, 5.591], [8.839, 4.286, 10.697], [8.673, 8.107, 7.033], [3.147, 9.31, 7.789], [10.471, 7.308, 11.509], [9.584, 5.605, 15.745], [8.39, 5.477, 14.584], [3.262, 2.797, 5.526], [2.335, 5.307, 8.636], [7.031, 7.855, 10.311], [7.049, 0.748, 11.623], [6.64, 2.234, 11.325], [6.803, 5.524, 15.048], [0.245, 10.005, 6.125], [4.294, 3.029, 23.521], [5.634, 0.977, 17.73], [9.362, 4.147, 18.203], [1.852, 3.028, 23.581], [4.466, 1.439, 19.292], [3.001, 4.777, 23.156], [9.501, 8.277, 21.567], [7.274, 0.3, 18.785], [0.413, 6.527, 22.057], [9.542, 10.032, 23.517], [2.799, 2.17, 18.545], [5.456, 6.816, 19.881], [3.986, 4.61, 14.673], [5.625, 10.197, 19.953], [5.947, 9.91, 14.747], [9.541, 3.032, 23.52], [7.1, 3.029, 23.574], [3.0, 1.277, 23.155], [6.781, 1.28, 21.756], [8.405, 6.412, 19.355], [8.247, 4.779, 23.148], [0.426, 4.713, 19.221], [1.852, 10.026, 23.58], [0.415, 3.029, 22.051], [9.504, 1.286, 21.563], [9.027, 2.378, 17.286], [1.282, 1.03, 19.307], [10.792, 9.858, 19.898], [7.191, 3.003, 16.554], [8.806, 9.431, 12.364], [3.0, 8.276, 23.157], [5.473, 3.158, 19.894], [4.19, 8.591, 19.436], [5.663, 6.53, 22.047], [6.777, 4.78, 21.757], [8.248, 8.278, 23.149], [0.508, 6.554, 19.979], [6.586, 0.99, 15.663], [4.253, 1.28, 21.569], [10.504, 7.933, 17.475], [7.101, 6.53, 23.573], [4.294, 10.032, 23.527], [9.827, 8.106, 19.379], [4.252, 8.283, 21.57], [2.093, 7.85, 16.818], [8.25, 1.28, 23.147], [1.529, 1.278, 21.765], [0.416, 10.027, 22.05], [2.004, 4.628, 18.134], [6.96, 7.273, 18.281], [8.03, 8.97, 19.057], [5.663, 3.029, 22.048], [8.668, 6.956, 13.951], [4.263, 3.827, 17.367], [8.057, 2.064, 19.156], [1.527, 4.78, 21.77], [1.854, 6.527, 23.588], [4.296, 6.53, 23.524], [2.211, 9.723, 16.494], [7.102, 10.03, 23.575], [7.809, 1.618, 14.279], [3.048, 10.325, 19.465], [9.498, 4.785, 21.564], [4.25, 4.783, 21.567], [9.542, 6.528, 23.528], [1.048, 7.134, 15.144], [1.529, 8.274, 21.768], [9.509, 7.947, 15.508], [5.662, 10.03, 22.051], [5.63, 4.143, 15.984], [8.108, 0.479, 16.977], [6.779, 8.28, 21.758], [3.677, 6.926, 16.029], [7.948, 3.212, 11.512], [10.749, 1.221, 17.653], [6.227, 5.36, 17.847], [5.548, 7.929, 15.49], [4.94, 9.573, 13.328], [7.486, 4.294, 19.402], [5.367, 8.5, 17.78], [7.3, 9.827, 11.953], [2.592, 9.748, 10.333], [5.518, 2.747, 12.442], [3.605, 5.811, 10.962], [0.994, 0.783, 15.602], [2.938, 2.612, 13.419], [0.504, 5.644, 15.12], [2.292, 2.758, 15.952], [2.917, 7.32, 18.675], [2.764, 3.313, 17.388], [3.05, 6.583, 13.761], [4.118, 5.217, 18.992], [9.924, 10.374, 13.274], [4.134, 8.354, 13.89], [0.679, 9.812, 12.36], [1.442, 4.718, 14.379], [7.703, 7.803, 16.486], [0.62, 2.885, 19.979], [2.282, 0.829, 11.545]]}, "notes_on_the_results": {"known_limit": "Where our DFT code holds a lanthanide's 4f shell in the core, it uses pslibrary's PAW files with an added f projector. That projector was set by agreement with VASP, so a repeat in VASP isn't wholly independent. "}, "run_times": ["melt and quench of 2 cells with the learned potential PET-MAD, 64 runs (171 atoms): 2,297 to 5,352 s each on 4 vCPUs (AMD EPYC, Intel Xeon).", "r²SCAN relaxation in our DFT code, 128 runs (171 atoms): 134 to 730 s each on 16 vCPUs (AMD EPYC, Intel Xeon).", "HSE06 single point in our DFT code, 4 runs (171 atoms): 404 to 484 s each on 16 vCPUs (AMD EPYC)."]}